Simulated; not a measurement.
{"formula": "K2Zn(SO4)2", "space_group": "P2_1/c", "property": "effective masses", "method": {"name": "r²SCAN without spin–orbit coupling or phonons, as the bare bands' conductivity masses, averaged over each edge's carriers at 300 K", "program": "The DFT code and BoltzTraP2 26.3.1", "known_error": "We have no test on bands as narrow as its holes', whose masses depend strongly on the functional, and whose real carriers often hop as small polarons, while in our tests the electrons' masses of 12 semiconductors were 8% off HSE06's."}, "notes": ["A carrier's mass is the harmonic mean over directions.", "The distance to the next band is the least at one k-point, among the states within 0.1 eV of the edge.", "A density-of-states mass gives the effective density of states at 300 K, and can lie under the conductivity mass where a band isn't parabolic.", "Values are capped at 50 mₑ. A heavier mass is only rough, and the interpolation's noise can make it far too light.", "Coordinates of k are in the reciprocal axes of the conventional cell.", "The remaining notes are on the crystal's structure and ground state.", "The gap in r²SCAN is typically 20 to 30% too narrow, by our tests."], "caution": "Some of these results are doubtful; see the notes after them.", "structure": {"cell": {"a": 5.351, "b": 8.794, "c": 16.792, "beta": 106.47}, "sites": [["K", "4e", 0.0016, 0.1433, 0.2721], ["K", "4e", 0.2128, 0.6734, 0.9768], ["Zn", "4e", 0.3822, 0.0296, 0.1296], ["S", "4e", 0.1828, 0.1111, 0.9285], ["S", "4e", 0.4119, 0.1167, 0.6782], ["O", "4e", 0.093, 0.6195, 0.6257], ["O", "4e", 0.1777, 0.1206, 0.0157], ["O", "4e", 0.2415, 0.03, 0.6091], ["O", "4e", 0.2966, 0.5375, 0.4122], ["O", "4e", 0.3064, 0.2247, 0.1779], ["O", "4e", 0.3185, 0.623, 0.8265], ["O", "4e", 0.3328, 0.2367, 0.9084], ["O", "4e", 0.3982, 0.0478, 0.7581]], "relaxed_in": "r²SCAN", "starting_structure": "a measured one from the Crystallography Open Database"}, "values": {"electron_mass_mₑ": 0.59, "electron_masses_by_direction_mₑ": {"at 10° from the normal to the ab plane": 0.54, "along b": 0.61, "at 10° from a": 0.62}, "electron_density_of_states_mass_mₑ": 0.58, "effective_density_of_conduction_states_at_300_K_per_cm3": 1.1e+19, "conduction_bottom_at": "Γ", "distance_to_the_next_conduction_band_eV": 0.42, "hole_mass_mₑ": 29, "hole_masses_by_direction_mₑ": {"at 5° from a": 13, "along b": "over 50", "at 5° from the normal to the ab plane": "over 50"}, "hole_density_of_states_mass_mₑ": 15, "effective_density_of_valence_states_at_300_K_per_cm3": 1.5e+21, "valence_top_at": "zone-boundary point k = (0.5, 0, 0)", "distance_to_the_next_valence_band_eV": 0.0}, "ground_state": {"method": "r²SCAN", "program": "dft", "energy_above_hull_meV_per_atom": 0, "magnetic_order": "none"}, "notes_on_the_results": {"notes": ["Holes, whose edge lies at the zone-boundary point k = (0.5, 0, 0): 13.3 mₑ at 5° from a, 60 along b and 85 at 5° from the normal to the ab plane, with a harmonic mean of 28.9. Their density-of-states mass, with all bands and valleys, is 15.1 mₑ. At the edge's own wavevector, the next band lies 0.03 eV lower. Among the states within 0.1 eV of the edge, that vertical distance falls to zero.", "A check of the slopes at some points suggests that the interpolation makes the holes about 13% too heavy."]}, "run_times": {"this_property": ["r²SCAN single point with band energies, 6 runs (52 atoms, 12 k-points): from 17 s (bands at 26 k-points) to 1.8 min (bands at 320 k-points) on 16 vCPUs (AMD EPYC), summing to 6.1 min.", "BoltzTraP2, band interpolation and Boltzmann transport (52 atoms, 18 bands, 308 irreducible k-points): 17 s on 4 vCPUs (AMD EPYC).", "Together these used 99 vCPU-minutes."]}}